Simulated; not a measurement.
{"formula": "Sc2MoMn", "space_group": "P4mm", "property": "optical response and colour of a metal", "method": {"name": "r²SCAN", "program": "dft", "known_error": "In our tests on 21 metals, its reflectance near 633 nm missed the measured one by 4 percentage points in the median, but by 19 to 28 in copper, TiN and AuAl₂, and in an earlier test by 38 in VN."}, "notes": ["The spectrum is that of independent particles, without local fields or spin–orbit coupling. The free electrons' damping isn't calculated, but taken as 0.1 eV. The transitions between bands are smeared by 0.1 eV, and their lifetimes, which would smooth peaks and dips, are left out.", "A reflectance is a flat surface's at normal incidence, and the colour is that of its mirror reflection in daylight. They and ε are means over polarisations. The film is free-standing and has that mean ε, and the sunlight is AM1.5G. The sphere is far smaller than the wavelength, and a value for a range is a mean over photon energy.", "These are the figures of the magnetic order that is given, and can change much with that order. The plasma energy and colour can be far off if the moments are false.", "The lowest plasmon is taken as the first energy at which ε₁ rises through zero with an ε₂ under 2, or under 5 if that zero is sharp. The strongest peak of energy loss can lie far higher. Over 8 eV ε₁ often grazes zero, so the plasmon can be many eV wide, and another zero could have counted. Its energy hasn't been tested against measurement.", "The remaining notes are on the crystal's structure and ground state.", "r²SCAN can give a metal moments that are too large, or that the real one lacks, and can choose the wrong order."], "values": {"unscreened_plasma_energy_of_free_electrons_eV": 2.75, "least_unscreened_plasma_energy_over_polarisations_eV": 1.72, "polarisation_of_plasmon_and_onset": "across c", "lowest_plasmon_eV": 11.94, "interband_onset_eV": null, "reflectance_percent": {"450 nm": 50, "550 nm": 52, "633 nm": 53, "650 nm": 54}, "permittivity_at_633_nm": {"ε1": -0.7, "ε2": 19}, "interband_ε2": {"0.5 eV": 51, "0.75 eV": 47, "1 eV": 47, "1.25 eV": 39, "1.5 eV": 30, "2 eV": 19, "3 eV": 14, "5 eV": 8.8}, "plasmonic_quality_−ε1/ε2_at_633_nm": 0.04, "colour_CIELAB": {"L*": 77, "a*": 0, "b*": 1, "C*": 1}, "sunlight_absorbed_by_an_opaque_piece_percent": 42, "daylight_through_a_10_nm_film_percent": 24, "width_of_hyperbolic_range_eV": 0.0, "absorption_of_a_small_sphere_in_water_um2_per_um3": {"400 to 700 nm": 15, "700 to 1350 nm": 4.4}, "mean_interband_ε2_from_800_to_2500_nm": 43}, "structure": {"cell": {"a": 3.152, "c": 7.799}, "sites": [["Sc", "1a", 0, 0, 0], ["Sc", "1b", 0.5, 0.5, 0.3536], ["Mo", "1a", 0, 0, 0.5907], ["Mn", "1b", 0.5, 0.5, 0.7557]], "relaxed_in": "r²SCAN", "starting_structure": "a calculated one from the Alexandria database"}, "ground_state": {"method": "r²SCAN", "program": "dft", "energy_above_hull_meV_per_atom": 162, "magnetic_order": "ferrimagnetic"}, "notes_on_the_results": {"notes": ["The free electrons' plasma energy is 2.75 eV (3.1 across c and 1.7 along c). The plasmon is given for light polarised across c, where the crystal conducts best. That polarisation's ε₁ first rises through zero at 0.56 eV, but with an ε₂ of 51 that is too damped to count as a plasmon. The lowest zero that is sharp, or has little loss, is the plasmon at 11.94 eV.", "For light polarised across c, the ε₂ of the transitions between bands is already over 1 at 0.3 eV, the lowest energy that is looked at, so no onset is given. A clear window, in which it stays under 1 just above the plasmon, is looked for only where the plasmon lies under 5 eV.", "At 633 nm, depending on the polarisation, it reflects 56% across c and 46% along c, a contrast of 10 points.", "The absorption of a small sphere of it in water has no strong, clear peak between 0.5 and 5 eV, but rises to 61 μm² per μm³ by 5 eV. The sphere's plasmon needs ε₁ near −3.5 and a small ε₂.", "From 2.05 eV to 3.91 eV, ε₁ is negative for one polarisation and positive for another, and that is the widest of several such stretches. But to count as hyperbolic it has to be larger in size than ε₂ in both, and no such range is 0.05 eV wide. Within that stretch it comes nearest at 2.44 eV, where ε is −3.7 + 18i across c and 5.5 + 12i along c."]}, "run_times": {"this_property": ["r²SCAN single point with independent-particle optics (4 atoms, 3,600 k-points, 1,800-point k-mesh for the optics, 72 bands, k·p interpolation between the k-points, spin-polarised): 50 s on 16 vCPUs (AMD EPYC)."]}}